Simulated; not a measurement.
{"formula": "RbMnPaS3", "space_group": "Cmcm", "property": "relaxed structure and formation energy", "method": {"name": "r²SCAN+rVV10", "program": "dft", "known_error": "On compounds of Pa to Cm in our tests, with or without rVV10, it missed over 50 measured formation enthalpies by 0.07 to 0.08 eV per atom and 147 volumes by 2.2% on average. Its competing phases and elements may have used any of our builds. Put on one zero, their energies agreed within 0.13 meV per atom in nine of ten, but about one magnetic run in fifty ended in another state."}, "notes": ["A learned potential took the relaxation's first steps, and DFT finished it. No distortion of lower symmetry was looked for, except any that an order of spins or orbitals brings, so the crystal may be unstable against one.", "The values with spin–orbit coupling rest on a further run, with no atom moved and the spins started along c. All the others leave it out. With Pa to Cm we haven't tested the coupling's effect on the formation energy against measurement, and it can differ much between functionals and between programs.", "The hull is built from a list of measured and predicted phases of these elements, in the same method. Most of those were relaxed by a learned potential and then loosely by DFT, which in a few left the potential's cell as it was.", "In our tests the cohesive energies of 22 transition metals missed by 0.4 eV per atom on average, and a compound carries its elements' errors in proportion.", "In our tests the cohesive energies of Th to Cm missed by up to 1 eV per atom.", "A label such as S1 counts that element's sites, in the structure's order.", "Our list of phases has no other structure of this formula, so none was compared.", "Few compounds of Pa have been made, so a missing competing phase is likelier than usual.", "A partly filled 5f shell has several states in r²SCAN, and a calculation can end in one that is up to 0.1 eV per atom above the lowest, with another gap and another ranking of the magnetic orders.", "The moments on protactinium are the spins alone, without the orbital moment, which opposes the spin and is usually as large or larger. The real moments on protactinium, and their order, may be quite different, or they may vanish.", "Protactinium has no stable isotope, so this crystal is radioactive.", "r²SCAN+rVV10 can give a metal moments that are too large, or that the real one lacks, and can choose the wrong order."], "caution": "Some of these results are doubtful; see the notes after them.", "structure": {"cell": {"a": 4.055, "b": 14.394, "c": 10.418}, "sites": [["Rb", "4c", 0, 0.2628, 0.25], ["Mn", "4c", 0, 0.5355, 0.25], ["Pa", "4a", 0, 0, 0], ["S", "4c", 0, 0.9458, 0.25], ["S", "8f", 0, 0.3766, 0.5582]], "relaxed_in": "r²SCAN+rVV10", "before_relaxation": {"source": "a calculated one from the Alexandria database", "space_group": "Cmcm", "cell": {"a": 4.007, "b": 14.886, "c": 10.348}, "sites": [["Rb", "4c", 0, 0.2616, 0.25], ["Mn", "4c", 0, 0.5331, 0.25], ["Pa", "4a", 0, 0, 0], ["S", "4c", 0, 0.9455, 0.25], ["S", "8f", 0, 0.3815, 0.5597]]}}, "values": {"formation_energy_eV_per_atom": -1.567, "energy_above_hull_meV_per_atom": 15, "cohesive_energy_eV_per_atom": 4.96, "band_gap_eV": 0.0, "states_at_fermi_level_per_eV_per_atom": 0.11, "unenhanced_sommerfeld_coefficient_mJ_per_K2_per_mol_of_atoms": 0.27, "density_g_per_cm3": 5.11, "volume_Å3_per_atom": 25.34, "magnetic_order": "ferrimagnetic", "kind_of_order_is_decided_in_this_method": false, "net_moment_μB_per_formula_unit": 3.0, "formation_energy_with_spin_orbit_eV_per_atom": -1.567, "band_gap_with_spin_orbit_eV": 0.0, "states_at_fermi_level_with_spin_orbit_per_eV_per_atom": 0.19, "dimensions_of_bonding": 3, "is_polar": false, "nearest_neighbours_Å": {"Mn–S": 2.37, "Pa–S": 2.72, "Rb–S": 3.32}, "neighbours": {"Rb": "8 S (2 at 3.32, 4 at 3.48 and 2 at 3.60 Å)", "Mn": "4 S (2 at 2.37 and 2 at 2.40 Å) and 4 Pa at 3.34 Å [MnS₄ tetrahedron, angles 107 to 115°]", "Pa": "6 S (2 at 2.72 and 4 at 2.76 Å) and 4 Mn at 3.34 Å [PaS₆ octahedron, angles 86 to 94°]", "S1": "2 Mn at 2.40 Å (115° apart), 2 Pa at 2.72 Å and 2 Rb at 3.32 Å", "S2": "1 Mn at 2.37 Å, 2 Pa at 2.76 Å and 3 Rb (2 at 3.48 and 1 at 3.60 Å)"}, "shortest_distances_of_other_pairs_Å": {"Rb–Mn": 3.85}, "lowest_mixture_of_other_formulas": [{"formula": "Rb2Mn3S4", "space_group": "Ibam", "share_of_atoms": 0.375, "formation_energy_eV_per_atom": -1.315, "structure_is_from": "the Materials Project"}, {"formula": "Rb2Pa2S5", "space_group": "Cmce", "share_of_atoms": 0.375, "formation_energy_eV_per_atom": -1.844, "structure_is_from": "Alexandria"}, {"formula": "Pa2S3", "space_group": "Pnma", "share_of_atoms": 0.208, "formation_energy_eV_per_atom": -1.912, "structure_is_by_analogy": true}, {"formula": "Mn", "share_of_atoms": 0.042}], "energy_above_that_mixture_meV_per_atom": 15}, "notes_on_the_results": {"notes": ["The states at the Fermi level are averaged over about 0.1 eV. Its bands overlap so little that this average may be what gives it most of them, so they and the Sommerfeld coefficient are only rough.", "Through its 4 S, Mn shares edges with 4 Pa, and corners with 2 Mn (Mn–S–Mn 115°). Through its 6 S, Pa shares edges with 4 Mn and 2 Pa, and corners with 2 Pa (Pa–S–Pa 147°). That count leaves out Rb.", "The formation energy is relative to bcc Rb, antiferromagnetic δ-Mn (lower in r²SCAN+rVV10 than its usual form), tetragonal Pa and orthorhombic S₈.", "The magnetic order is undecided, since the lowest states are too close to rank with confidence.", "It has no gap, as the valence and conduction bands overlap, by at least 0.06 eV. r²SCAN puts the filled 5f levels of protactinium too high and the empty ones too low, which can close a gap, and then makes its magnetic order unreliable.", "With spin–orbit coupling it has no gap, as the valence and conduction bands, of both spins together, overlap by at least 0.04 eV. Without it there is none, as they overlap by at least 0.06 eV. The two overlaps come from different k-points, so a change in them needn't all be the coupling's.", "Its bands, in r²SCAN+rVV10, touch or overlap only slightly, and that functional can close a real gap."]}, "run_times": {"relaxation_and_ground_state": ["The learned potential PET-OMat, first guess at the structure, which DFT may not use (12 atoms): 8 s on 4 vCPUs (AMD EPYC).", "r²SCAN+rVV10 single point (12 atoms, 48 k-points, spin-polarised): 90 s on 4 vCPUs (AMD EPYC).", "r²SCAN+rVV10 relaxation (12 atoms, 144 k-points, spin-polarised, 5 steps): 22 s on 16 vCPUs (AMD EPYC).", "r²SCAN+rVV10 single point, 16 runs (spin-polarised): from 10 s (12 atoms, 120 k-points, light settings) to 55 s (24 atoms, 90 k-points, light settings) on 16 vCPUs, summing to 6.0 min.", "r²SCAN+rVV10 single point with band energies, 4 runs (12 atoms, 288 k-points, spin-polarised): from 21 s (bands at 22 k-points) to 25 s (bands at 19 k-points) on 16 vCPUs, summing to 95 s.", "r²SCAN+rVV10 single point with density of states (12 atoms, 81 k-points, 648-point k-mesh for the density of states, spin-polarised): 39 s on 16 vCPUs (AMD EPYC).", "r²SCAN+rVV10+SOC single point with density of states (12 atoms, 81 k-points, 648-point k-mesh for the density of states): 4.8 min on 16 vCPUs (Intel Xeon).", "r²SCAN+rVV10+SOC single point with band energies (12 atoms, 81 k-points, bands at 18 k-points): 44 s on 16 vCPUs (Intel Xeon).", "Together these used 3.9 vCPU-hours."]}}